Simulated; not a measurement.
{"formula": "Pd4CuZn5", "space_group": "P4/mmm", "property": "optical response and colour of a metal", "method": {"name": "r²SCAN", "program": "dft", "known_error": "In our tests on 21 metals, its reflectance near 633 nm missed the measured one by 4 percentage points in the median, but by 19 to 28 in copper, TiN and AuAl₂, and in an earlier test by 38 in VN."}, "notes": ["The spectrum is that of independent particles, without local fields or spin–orbit coupling. The free electrons' damping isn't calculated, but taken as 0.1 eV. The transitions between bands are smeared by 0.1 eV, and their lifetimes, which would smooth peaks and dips, are left out.", "A reflectance is a flat surface's at normal incidence, and the colour is that of its mirror reflection in daylight. They and ε are means over polarisations. The film is free-standing and has that mean ε, and the sunlight is AM1.5G. The sphere is far smaller than the wavelength, and a value for a range is a mean over photon energy.", "The lowest plasmon is taken as the first energy at which ε₁ rises through zero with an ε₂ under 2, or under 5 if that zero is sharp. The strongest peak of energy loss can lie far higher. Over 8 eV ε₁ often grazes zero, so the plasmon can be many eV wide, and another zero could have counted. Its energy hasn't been tested against measurement."], "caution": "The crystal's structure or ground state is in some doubt; see the notes after the results.", "values": {"unscreened_plasma_energy_of_free_electrons_eV": 6.97, "least_unscreened_plasma_energy_over_polarisations_eV": 6.59, "polarisation_of_plasmon_and_onset": "along c", "lowest_plasmon_eV": 11.8, "interband_onset_eV": null, "reflectance_percent": {"450 nm": 49, "550 nm": 61, "633 nm": 70, "650 nm": 72}, "permittivity_at_633_nm": {"ε1": -10, "ε2": 8.6}, "interband_ε2": {"0.5 eV": 66, "0.75 eV": 34, "1 eV": 22, "1.25 eV": 15, "1.5 eV": 11, "2 eV": 7.9, "3 eV": 7.5, "5 eV": 7.8}, "plasmonic_quality_−ε1/ε2_at_633_nm": 1.2, "colour_CIELAB": {"L*": 83, "a*": 3, "b*": 11, "C*": 12}, "sunlight_absorbed_by_an_opaque_piece_percent": 28, "daylight_through_a_10_nm_film_percent": 42, "width_of_hyperbolic_range_eV": 0.0, "absorption_of_a_small_sphere_in_water_um2_per_um3": {"400 to 700 nm": 28, "700 to 1350 nm": 3.5}, "mean_interband_ε2_from_800_to_2500_nm": 27}, "structure": {"cell": {"a": 2.91, "c": 16.104}, "sites": [["Pd", "2g", 0, 0, 0.1935], ["Pd", "2g", 0, 0, 0.3974], ["Cu", "1a", 0, 0, 0], ["Zn", "1d", 0.5, 0.5, 0.5], ["Zn", "2h", 0.5, 0.5, 0.0913], ["Zn", "2h", 0.5, 0.5, 0.2949]], "relaxed_in": "r²SCAN", "starting_structure": "a guess, made by putting other elements into a known structure and scaling its cell"}, "ground_state": {"method": "r²SCAN", "program": "dft", "energy_above_hull_meV_per_atom": 10, "magnetic_order": "none"}, "notes_on_the_results": {"notes": ["The free electrons' plasma energy is 6.97 eV (6.6 across c and 7.7 along c). The plasmon is given for light polarised along c, where the crystal conducts best. That polarisation's ε₁ first rises through zero at 3.85 eV, but with an ε₂ of 6.1 that is too damped to count as a plasmon. The lowest zero that is sharp, or has little loss, is the plasmon at 11.80 eV.", "Up to 8 eV, the mean ε₂ of the transitions between bands has a local peak of 8.0 at 4.9 eV. For light polarised along c, the ε₂ of the transitions between bands is already over 1 at 0.3 eV, the lowest energy that is looked at, so no onset is given. A clear window, in which it stays under 1 just above the plasmon, is looked for only where the plasmon lies under 5 eV.", "At 633 nm, by axis, ε is −8.0 + 10i across c and −15 + 5.6i along c. Depending on the polarisation, it reflects 63% across c and 85% along c, a contrast of 22 points.", "The absorption of a small sphere of it in water has no strong, clear peak between 0.5 and 5 eV, but rises to 62 μm² per μm³ by 5 eV. The sphere's plasmon needs ε₁ near −3.5 and a small ε₂.", "From 4.55 eV to 5.00 eV, ε₁ is negative for one polarisation and positive for another, and that is the widest of several such stretches. But to count as hyperbolic it has to be larger in size than ε₂ in both, and no such range is 0.05 eV wide. Within that stretch it comes nearest at 4.83 eV, where ε is 1.9 + 7.7i across c and −2.0 + 7.9i along c.", "The remaining notes are on the crystal's structure and ground state.", "The crystal's relaxation moved far from the starting structure."]}, "run_times": {"this_property": ["r²SCAN single point with independent-particle optics (10 atoms, 484 k-points, 242-point k-mesh for the optics, 141 bands, k·p interpolation between the k-points): 2.2 min on 4 vCPUs (Intel Xeon)."]}}